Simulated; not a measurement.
{"formula": "ScPuSe2", "space_group": "R-3m", "property": "magnetic ground state among collinear orders", "method": {"name": "r²SCAN", "program": "dft", "known_error": "On compounds of Ce, Yb and the actinides in our tests, it told rightly whether a magnet has a net moment or is an antiferromagnet in 29 of 41, and gave moments to 30 of 43 that have no magnetic order."}, "notes": ["The moments are spins alone, and a site's is that within a sphere whose radius is about 0.4 of its atom's shortest bond.", "The values with spin–orbit coupling rest on a further run, with no atom moved and the spins started along c. All the others leave it out. A small change in an actinide's spin doesn't show that the coupling matters little.", "The polarisation is averaged over about 0.1 eV.", "A partly filled 5f shell has several states in r²SCAN, and a calculation can end in one that is up to 0.1 eV per atom above the lowest, with another gap and another ranking of the magnetic orders. In our tests, r²SCAN's volumes for metals with moments on plutonium ran from 6% too small to 10% too large.", "The moments on plutonium are the spins alone, without the orbital moment, which opposes the spin and is usually as large or larger. The real moments on plutonium, and their order, may be quite different, and in many such metals they vanish. With five 5f electrons plutonium's real moment is about 1 μB at most, and with six it is zero, so a larger spin here doesn't mean a larger real moment.", "DFT can miss strong correlation in the 5f bands of plutonium, so the real states at the Fermi level may be quite different.", "r²SCAN can give a metal moments that are too large, or that the real one lacks, and can choose the wrong order."], "caution": "Some of these results are doubtful; see the notes after them.", "values": {"magnetic_order": "ferromagnetic", "kind_of_order_is_decided_in_this_method": true, "net_moment_μB_per_formula_unit": 5.68, "magnetisation_T": 0.72, "site_moments_μB": {"Sc": -0.1, "Pu": 5.18}, "spin_polarisation_at_fermi_level_percent": 48, "with_spin_orbit": {"sizes_of_spin_moments_μB": {"Pu": 4.95}, "net_spin_moment_μB_per_formula_unit": 5.44}, "without_it_on_the_same_k_points": {"sizes_of_spin_moments_μB": {"Pu": 5.18}, "net_spin_moment_μB_per_formula_unit": 5.68}, "list_of_orders": [{"order": "parallel spins", "energy_meV_per_magnetic_atom": 0}, {"order": "spins opposed in none of the Pu–Pu pairs at 3.93 Å, none at 6.81 Å and half at 7.20 Å", "energy_meV_per_magnetic_atom": 24}, {"order": "spins opposed in none of the Pu–Pu pairs at 3.93 Å, none at 6.81 Å and all at 7.20 Å", "energy_meV_per_magnetic_atom": 56}, {"order": "spins opposed in 2/3 of the Pu–Pu pairs at 3.93 Å, 2/3 at 6.81 Å and 1/3 at 7.20 Å", "energy_meV_per_magnetic_atom": 104}]}, "structure": {"cell": {"a": 3.929, "c": 20.519}, "sites": [["Sc", "3a", 0, 0, 0], ["Pu", "3b", 0, 0, 0.5], ["Se", "6c", 0, 0, 0.2586]], "relaxed_in": "r²SCAN", "starting_structure": "a calculated one from the Alexandria database"}, "ground_state": {"method": "r²SCAN", "program": "dft", "energy_above_hull_meV_per_atom": 2}, "notes_on_the_results": {"notes": ["By their coarse meshes of k-points, the list's energies can be several meV off.", "This is the lowest state found from ten collinear starts. The list's distances and energies, per Pu, are from rougher runs with fewer k-points, on the structure relaxed from parallel spins. With the two compared states relaxed and with the full k-points, the best other state lies 17.7 meV per Pu higher. The best other state turns over less often than the simplest orders do, as with two layers up and two down, or unevenly, as with one spin in four. Against parallel spins, the lowest of the simplest lies at +63 meV per Pu with the full k-points. The list leaves out further states, from +105 up."]}}